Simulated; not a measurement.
{"formula": "Ni9CuGe2", "space_group": "P4/mmm", "property": "magnetic ground state among collinear orders", "method": {"name": "r²SCAN", "program": "dft", "known_error": "On metals of V to Ni other than oxides and halides in our tests, it told rightly whether a magnet has a net moment or is an antiferromagnet in 82 of 96, made strong magnets' net moments 14% too large on average, and gave moments to 13 of 22 that have no magnetic order. Its competing phases and elements may have used any of our builds. Put on one zero, their energies agreed within 0.13 meV per atom in nine of ten, but about one magnetic run in fifty ended in another state."}, "notes": ["The moments are spins alone, and a site's is that within a sphere whose radius is about 0.4 of its atom's shortest bond.", "A label such as Ni1 counts that element's sites, in the structure's order.", "Moments that are too large can reverse the polarisation's sign, as they do in iron.", "In our tests r²SCAN made most magnetic metals' net moments too large, a few by over half. A weak moment can be several times too large, and even a large one may not be real."], "caution": "Some of these results are doubtful; see the notes after them.", "values": {"magnetic_order": "ferromagnetic", "kind_of_order_is_decided_in_this_method": true, "net_moment_μB_per_formula_unit": 3.02, "magnetisation_T": 0.27, "site_moments_μB": {"Ni1": 0.67, "Ni2": 0.22, "Ni3": 0.26, "Ni4": 0.43, "Cu": 0.04}, "spin_polarisation_at_fermi_level_percent": -66, "list_of_orders": [{"order": "parallel spins", "energy_meV_per_magnetic_atom": 0}, {"order": "spins opposed in all of the Ni3–Ni3 pairs at 3.50 Å and none of the Ni1–Ni1 pairs at 3.53 Å (0.2 to 0.7 μB on only 7/9 of the Ni)", "energy_meV_per_magnetic_atom": 6.9}, {"order": "spins opposed in none of the Ni3–Ni3 pairs at 3.50 Å and half of the Ni1–Ni1 pairs at 3.53 Å (0.2 μB on only 2/3 of the Ni)", "energy_meV_per_magnetic_atom": 43}]}, "structure": {"cell": {"a": 3.531, "c": 10.534}, "sites": [["Ni", "1a", 0, 0, 0], ["Ni", "2e", 0, 0.5, 0.5], ["Ni", "2g", 0, 0, 0.334], ["Ni", "4i", 0, 0.5, 0.165], ["Cu", "1c", 0.5, 0.5, 0], ["Ge", "2h", 0.5, 0.5, 0.3291]], "relaxed_in": "r²SCAN", "starting_structure": "a calculated one from the Alexandria database"}, "ground_state": {"method": "r²SCAN", "program": "dft", "energy_above_hull_meV_per_atom": 36}, "notes_on_the_results": {"notes": ["By their coarse meshes of k-points, the list's energies can be several meV off.", "The polarisation is averaged over about 0.1 eV, and is negative since it favours the minority spin.", "This is the lowest state found from 40 collinear starts. The list's distances and energies, per magnetic atom, are from rougher runs with fewer k-points, on the structure relaxed from parallel spins. With the two compared states relaxed and with the full k-points, the best other state lies 7.0 meV per magnetic atom higher. The list leaves out further states, from +45 up. The atoms that count as magnetic here are 5/9 of the Ni."]}}